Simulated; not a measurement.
{"formula": "CaScInGa", "space_group": "P4mm", "property": "electric field gradients and quadrupole couplings", "method": {"name": "r²SCAN", "program": "dft", "known_error": "In our tests on 74 crystals, 83 quadrupole couplings of various elements lay typically 10% from the measured ones, and within 25% four times in five, though small ones can be far off."}, "notes": ["The gradients are for atoms at rest. Vzz is the tensor's principal value of largest size. A coupling is the size of eQVzz/h, for the isotope's tabulated quadrupole moment Q (Stone, IAEA, INDC(NDS)-0833, 2021).", "Spin–orbit coupling is left out, which can move the gradients at and beside In. In our tests it moved some heavy elements' by next to nothing, and Bi's in Bi₂Se₃ by over half."], "caution": "Some of these results are doubtful; see the notes after them.", "structure": {"cell": {"a": 3.538, "c": 7.391}, "sites": [["Ca", "1a", 0, 0, 0], ["Sc", "1a", 0, 0, 0.4641], ["In", "1b", 0.5, 0.5, 0.7092], ["Ga", "1b", 0.5, 0.5, 0.2626]], "relaxed_in": "r²SCAN", "starting_structure": "a calculated one from the Alexandria database"}, "values": {"sites": {"Ca": {"Vzz_1e21_V_per_m2": -0.61, "asymmetry": 0.0, "isotope": "43Ca", "quadrupole_coupling_size_MHz": 0.604, "highest_NQR_line_MHz": 0.129}, "Sc": {"Vzz_1e21_V_per_m2": 2.1, "asymmetry": 0.0, "isotope": "45Sc", "quadrupole_coupling_size_MHz": 11.1, "highest_NQR_line_MHz": 2.39}, "In": {"Vzz_1e21_V_per_m2": -1.35, "asymmetry": 0.0, "isotope": "115In", "quadrupole_coupling_size_MHz": 25.2, "highest_NQR_line_MHz": 4.2}, "Ga": {"Vzz_1e21_V_per_m2": 0.59, "asymmetry": 0.0, "Vzz_axis": "along c", "isotope": "69Ga", "quadrupole_coupling_size_MHz": 2.43, "highest_NQR_line_MHz": 1.22}}}, "ground_state": {"method": "r²SCAN", "program": "dft", "energy_above_hull_meV_per_atom": 91, "magnetic_order": "none"}, "notes_on_the_results": {"notes": ["By Löwdin's projections, Ga's p orbital along the axis of Vzz holds 0.82 electrons, and the two across it 0.82 each on average. These counts move charge from anions to cations, so they compare only between sites with like neighbours, and to about 0.03 electron. In our tests an imbalance of under 0.2 electron followed the gradient poorly.", "At Ca, Sc and In, a coarser mesh of k-points may change the gradient by up to a quarter, or by 0.04 × 10²¹ V/m² where it is small."]}, "run_times": {"this_property": ["r²SCAN single point with electric field gradients (4 atoms, 10,648 k-points): 19 s on 16 vCPUs (AMD EPYC).", "r²SCAN single point with electric field gradients (4 atoms, 4,096 k-points): 34 s on 4 vCPUs (Intel Xeon).", "r²SCAN single point (4 atoms, 2,352 k-points): 22 s on 4 vCPUs (Intel Xeon).", "Together these used 8.8 vCPU-minutes."]}}